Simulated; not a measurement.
{"formula": "Hf2CAs", "space_group": "R3m", "property": "Bader charges", "method": {"name": "r²SCAN, with Bader's analysis of the density", "program": "our DFT code", "known_error": "In our tests on over 100 crystals, our DFT code's and VASP's mean charges of an element differed by 0.01 e in the median, and by about 0.3 e at most, in perchlorates, where our DFT code's match a calculation with all the electrons."}, "notes": ["Sites are numbered by element in the order of the structure's list, and are given only where an element's atoms differ by 0.05 e or more.", "A Bader charge is not an oxidation state: in a salt it's usually smaller, and in an alloy it also counts how the atoms share the space.", "Our own script averages the atoms' charges, and gives any maximum of the density on a bond between two like atoms of a non-metal or metalloid to those atoms.", "Electrons between the atoms, as in an electride, count as an atom's unless the density has a maximum there.", "The values leave out spin–orbit coupling."], "structure": {"cell": {"a": 3.428, "c": 18.698}, "sites": [["Hf", "3a", 0, 0, 0], ["Hf", "3a", 0, 0, 0.2007], ["C", "3a", 0, 0, 0.5963], ["As", "3a", 0, 0, 0.7665]], "relaxed_in": "r²SCAN", "starting_structure": "a calculated one from the Alexandria database"}, "values": {"mean_charges_e": {"Hf": 1.82, "C": -2.21, "As": -1.44}, "charges_of_unlike_sites_e": {"Hf1": 1.76, "Hf2": 1.89}, "mean_basin_volumes_Å3": {"Hf": 12.8, "C": 14.9, "As": 22.9}}, "ground_state": {"method": "r²SCAN", "program": "our DFT code", "energy_above_hull_meV_per_atom": 82, "magnetic_order": "none"}, "notes_on_the_results": {"notes": ["The remaining notes are on the crystal's structure and ground state.", "Another structure of this formula, one from Alexandria in space group P6_3/mmc, lies 62 meV per atom below the crystal."]}, "run_times": {"this_property": ["Our DFT code, r²SCAN single point with Bader charges (4 atoms, 4,000 k-points): 66 s on 4 vCPUs (Intel Xeon)."]}}